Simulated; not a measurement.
{"formula": "UHSe", "space_group": "P-6m2", "property": "electric field gradients and quadrupole couplings", "method": {"name": "r²SCAN", "program": "dft", "known_error": "In our tests on 74 crystals, none a known magnet or with a U, 83 quadrupole couplings lay typically 10% from the measured ones, but small ones can be far off, and in four salts with nearly degenerate d orbitals Fe's Mössbauer splittings were mostly 1.6 to 3 times too large."}, "notes": ["The gradients are for atoms at rest. Vzz is the tensor's principal value of largest size. A coupling is the size of eQVzz/h, for the isotope's tabulated quadrupole moment Q (Stone, IAEA, INDC(NDS)-0833, 2021).", "Spin–orbit coupling is left out, which can move the gradients at and beside U. In our tests it moved some heavy elements' by next to nothing, and Bi's in Bi₂Se₃ by over half.", "The gradients are those of the magnetic state, whose order, uneven filling of the orbitals or slight distortion can give a site a gradient or an asymmetry that the structure's symmetry forbids. Where it makes a site's atoms differ, the largest is given. An NQR line leaves out the hyperfine field of that order, which would split it.", "Our tests had no ²H.", "The remaining notes are on the crystal's structure and ground state.", "A partly filled 5f shell has several states in r²SCAN, and a calculation can end in one that is up to 0.1 eV per atom above the lowest, with another gap and another ranking of the magnetic orders. In our tests, r²SCAN's volumes for metals with moments on uranium ran from 4% too small to 7% too large.", "DFT can miss strong correlation in the 5f bands of uranium, so the real states at the Fermi level may be quite different.", "r²SCAN can give a metal moments that are too large, or that the real one lacks, and can choose the wrong order."], "caution": "Some of these results are doubtful; see the notes after them.", "values": {"sites": {"U": {"Vzz_1e21_V_per_m2": null}, "H": {"Vzz_1e21_V_per_m2": -0.48, "asymmetry": 0.01, "Vzz_axis": "along c", "isotope": "2H", "quadrupole_coupling_size_MHz": 0.033, "highest_NQR_line_MHz": 0.025}, "Se": {"Vzz_1e21_V_per_m2": 4.29, "asymmetry": 0.13}}}, "structure": {"cell": {"a": 3.982, "c": 3.974}, "sites": [["U", "1a", 0, 0, 0], ["H", "1c", "1/3", "2/3", 0], ["Se", "1f", "2/3", "1/3", 0.5]], "relaxed_in": "r²SCAN", "starting_structure": "a calculated one from the Open Quantum Materials Database"}, "ground_state": {"method": "r²SCAN", "program": "dft", "energy_above_hull_meV_per_atom": 0, "magnetic_order": "ferromagnetic", "kind_of_order_is_decided_in_this_method": false}, "notes_on_the_results": {"notes": ["In 10²¹ V/m², Vzz comes out as +15.4 (asymmetry 0.28) at U. That isn't given as a value, since the f shell may be partly filled, and this calculation can't be relied on for which of its orbitals are filled.", "At Se, a coarser mesh of k-points may change the gradient by up to a quarter, or by 0.04 × 10²¹ V/m² where it is small.", "The remaining notes are on the crystal's structure and ground state.", "The ground state's moments on uranium are the spins alone, without the orbital moments that spin–orbit coupling brings. The real moments on uranium, and their order, may be quite different, and in many such metals they vanish.", "A distortion to a lower symmetry strains the crystal by up to 0.2%, which is averaged out in the structure that is given."]}, "run_times": {"this_property": ["r²SCAN single point with electric field gradients, 2 runs (12 atoms, spin-polarised): 6.6 min (400 k-points) and 15 min (840 k-points) on 16 vCPUs (Intel Xeon)."]}}